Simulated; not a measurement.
{"material": "amorphous Ti₃₀Nb₂₇Zr₂₄Si₁₉ oxide", "family": "optical oxide films and glasses", "design": {"base": "Nb", "second": "Ti", "second_percent": 30, "third": "Zr", "third_percent": 24, "fourth": "Si", "fourth_percent": 19}, "nominal_atomic_percent": {"Nb": 8.61, "O": 68.1, "Si": 6.06, "Ti": 9.57, "Zr": 7.66}, "method": "The learned potential PET-MAD-S 1.6 cooled 6 melts of about 100 atoms (starting temperature 3400 to 4100 K) at 76 to 90 K/ps, with its pressure corrected to DFT's, to 45% of their starting temperature, and then to 300 K in a few ps. r²SCAN+rVV10 then relaxed each glass's atoms and volume at 0 K. Springs kept the hot anions from pairing. So fast a quench leaves more disorder than a real glass has, and the composition may really crystallise or unmix. VASP then calculated the cells in r²SCAN+rVV10 at one k-point, without spin. A learned potential proposes how the ions follow a strain or a field, and directions in which it slides are pinned. That can leave one cell's modulus a fifth too high. The moduli are Voigt's averages, an upper bound. Neighbours are counted within 1.32 times the cation's usual distance to its three nearest anions, and their means are over the cations. The mean bond length averages each kind of bond's median. The formation energy is from the elements' crystals and molecules, with no correction. The electrons' responses are plain r²SCAN's. The spectrum is of independent electrons on a finer mesh, with the empty bands raised by HSE06's shift. Tauc's line is fitted where α is 30,000 to 200,000 per cm, and no gap is given where it ends well below the cells' lowest transitions. The index is at 633 nm, from ε∞ in a finite field, with that spectrum's dispersion.", "check_against_measurements": {"summary": "Against measurements on dense films and bulk glasses of oxides and oxynitrides, this method's mean error, and its root-mean-square error in a change, were: density 1% low and 5% (45 cases); Young's modulus 18% low and 21% (29 cases); index 1% high and 3% (34 cases); dielectric constant κ 3% low and 37% (76 cases); Tauc gap 13% low and 23% (31 cases, and 1 with no value). Over amorphous materials of all sorts, they were 1% high and 2% for 50 bond lengths, and 1% high and 13% for 53 coordination numbers. No formation energy or thermal conductivity was compared.", "properties": {"density": {"bar": "met", "least_change_taken_as_resolved": "12%"}, "Young's modulus": {"bar": "missed, with an error in a change of 21% (23% among films), against a bar of 11% and 64% for predicting no change", "least_change_taken_as_resolved": "26%"}, "refractive index": {"bar": "missed, with an error in a change of 4.1% among films, against a bar of 3.5% and 19% for predicting no change", "least_change_taken_as_resolved": "7%"}, "dielectric constant κ": {"bar": "missed, with an error in a change of 37% (45% among films), against a bar of 15% and 90% for predicting no change", "least_change_taken_as_resolved": "57%"}, "Tauc gap": {"bar": "missed, with an error in a change of 23%, against a bar of 9% and 39% for predicting no change", "least_change_taken_as_resolved": "26%"}, "mean bond length": {"bar": "missed, with an error in a change of 2.7% among films, against a bar of 2% and 22% for predicting no change", "least_change_taken_as_resolved": "4%"}, "mean coordination number": {"bar": "missed, with an error in a change of 13% (15% among films), against a bar of 10% and 69% for predicting no change", "least_change_taken_as_resolved": "17%"}}}, "density_g_per_cm3": {"mean": 4.187, "standard_error": 0.063, "cells": 6}, "youngs_modulus_gpa": {"mean": 94.019, "standard_error": 5.316, "cells": 6}, "refractive_index": {"mean": 2.145, "standard_error": 0.011, "cells": 4}, "static_dielectric_constant": {"mean": 19.846, "standard_error": 0.53, "cells": 4}, "tauc_gap_ev": {"mean": 4.301, "standard_error": 0.028, "cells": 4}, "mean_coordination": {"mean": 5.476, "standard_error": 0.037, "cells": 6}, "mean_bond_length_angstrom": {"mean": 1.952, "standard_error": 0.003, "cells": 6}, "formation_energy_ev_per_atom": {"mean": -3.171, "standard_error": 0.01, "cells": 6}, "neighbours": {"Nb": {"O": {"number": 5.712, "median_distance_angstrom": 1.966}}, "O": {"Nb": {"number": 0.728, "median_distance_angstrom": 1.966}, "Si": {"number": 0.358, "median_distance_angstrom": 1.627}, "Ti": {"number": 0.75, "median_distance_angstrom": 1.922}, "Zr": {"number": 0.728, "median_distance_angstrom": 2.129}}, "Si": {"O": {"number": 4.056, "median_distance_angstrom": 1.627}}, "Ti": {"O": {"number": 5.368, "median_distance_angstrom": 1.922}}, "Zr": {"O": {"number": 6.457, "median_distance_angstrom": 2.129}}}, "spectrum": {"note": "Near and below the gap it includes the defect states that so fast a quench leaves.", "photon_energy_ev": [3.3, 3.8, 4.3, 4.8, 5.3, 5.8, 6.3, 6.8, 7.3], "epsilon_2": [0.0, 0.0, 0.031, 0.787, 2.588, 4.336, 5.007, 4.993, 4.928]}, "notes_on_the_results": {"remarks": ["HSE06's highest filled and lowest empty levels at Γ, which may be a defect's, lie 4.11, 4.37, 4.11, 4.57 eV apart in the cells. It puts the six levels on each side of the gap 1.17 eV further apart, on average, than r²SCAN does.", "Tauc's line is fitted to the cells' mean r²SCAN spectrum of independent electrons, raised by that much, where α is 30,000 to 200,000 cm⁻¹. α first reaches 10,000 cm⁻¹ at 4.50 eV and 100,000 cm⁻¹ at 4.90 eV.", "The cells' own indices are 2.160, 2.111, 2.156, 2.151, and those cells' mean density is 4.276 g/cm³."]}, "run_times": ["melt and quench on the learned potential PET-MAD-S 1.6 (with VASP's single points, to correct its pressure), 6 runs (97 to 104 atoms): 5,462 to 17,309 s each on 4 vCPUs (AMD EPYC).", "r²SCAN+rVV10 relaxation in VASP, 6 runs (97 to 104 atoms): 534 to 2,721 s each on 16 vCPUs (AMD EPYC).", "r²SCAN response to a field in VASP, 4 runs (97 to 101 atoms): 1,166 to 2,088 s each on 16 vCPUs (AMD EPYC, Intel Xeon).", "r²SCAN+rVV10 force constants in VASP, 4 runs (97 to 101 atoms): 811 to 1,430 s each on 16 vCPUs (AMD EPYC, Intel Xeon).", "r²SCAN+rVV10 elastic constants in VASP, 6 runs (97 to 104 atoms): 1,027 to 1,699 s each on 16 vCPUs (AMD EPYC, Intel Xeon).", "HSE06 levels in VASP, 4 runs (97 to 101 atoms): 154 to 301 s each on 16 vCPUs (AMD EPYC, Intel Xeon).", "r²SCAN optical spectrum in VASP, 4 runs (97 to 101 atoms): 582 to 1,191 s each on 16 vCPUs (AMD EPYC).", "r²SCAN response to a field in VASP (again, by damped steps, as the Born charges had missed their sum rule) (101 atoms): 4,948 s on 16 vCPUs (AMD EPYC)."]}